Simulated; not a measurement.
{"property": "hyperfine couplings of a paramagnetic defect, as ESR and ENDOR would see them", "host": "zinc-blende GaAs", "formula": "GaAs", "defect": "a vacancy of As next to a vacancy of Ga", "symbol": "v_As–v_Ga", "charge": 1, "spin_S": "1/2", "method": "Every coupling is calculated by DFT, and not measured, in the plane-wave PAW program VASP 6.6.1 (a patched build), with the tensors as in Szász, Hornos, Marsman and Gali (Phys. Rev. B 88, 075202). Each is under its method's name: the screened hybrid HSE06; DD-PBE0, an unscreened hybrid with a share of 1/ε∞ = 0.086 of exact exchange (with ε∞ from r²SCAN in our DFT code); the meta-GGA r²SCAN; or the GGA PBEsol. With less exact exchange a trapped carrier tends to spread further. The cell has 216 sites, on r²SCAN's lattice from our DFT code, with one mean-value k-point, a cutoff of 280 eV and the PAW files As_GW and Ga_GW. The starting structure and the spin came from an earlier search over sites, shapes and spins, in r²SCAN and HSE06 in our DFT code. HSE06 relaxed it at that spin, aiming at forces under 0.05 eV/Å. Each method was then made self-consistent at that one structure and spin, from HSE06's orbitals. To show the one k-point's error, which is probably smaller in the hybrids, PBEsol was also run on a 2×2×2 Monkhorst–Pack mesh. It leaves out the frozen core's polarisation at As and Ga. No quadrupole coupling is given for Ga, as the field gradient there depends too much on the PAW file or on spin–orbit coupling. The calculation is scalar-relativistic, with no spin–orbit coupling, and so has no g shift and no orbital term. It has no vibrations either. Nuclear spins, moments and abundances are from EasySpin's table, after Stone (IAEA INDC(NDS)-0658 and 0650).", "lab_check": "For nuclei other than transition-metal guests' own, the method passed its check against 73 measured couplings of 45 centres: HSE06's median error in a coupling's size was 7%, with 65 within 30%. DD-PBE0's was 7%, r²SCAN's 10% and PBEsol's 19%. HSE06's median error in 16 measured quadrupole couplings' sizes was 8%, and 58 of 71 centres had the point group of their source's model. Signs weren't checked, and many of the measured values were read from abstracts or from others' tables. Another 8 measured centres have no finished calculation.", "known_error": "In tests in HSE06 on a few centres, the largest coupling of the atom with the most spin changed by up to 7% in a cell twice as large (5 centres, in SiC, AlN, Si₃N₄ and HfO₂), by up to 3% with a higher cutoff and finer grids (9 centres), and by under 1% when relaxed further (10). In the first two of those tests, weaker couplings changed by up to 11% and 6%. All of those were at the Γ point. For five more centres in smaller cells of InGaZnO₄, In₂O₃ and ZnO, three of them at a mean-value point, the higher cutoff and finer grids changed none by over 4%. In narrower gaps the spin reaches further, and the errors are larger: for Se⁺ in Si, in PBEsol, 512 sites on a mesh changed the nearest Si's coupling by about 20%, and a weaker one by over a factor of two. Each PAW file was tested on a few small radicals or free ions, against all-electron X2C in PySCF in the same functional, with the coupling's operator by our own code. Each isotope below has VASP's error in a for the worst test with s-like spin, and for the worst with pure p or d spin, whose a comes from polarisation alone, where there was such a test. Those errors are percentages of the all-electron HSE06 value, and a positive one lies on the side away from zero. With p or d spin, much of r²SCAN's and PBEsol's difference from HSE06 in a is this error in the core's treatment, so b and the atoms' spins compare the functionals more fairly. The field gradients weren't tested in that way. Quadrupole couplings of B, Zn, Ga, Ge and In may be somewhat off. Searching 61 defects again, with three times the random moves, found a lower state at 7 of their 183 stable charges (4%).", "definitions": "Couplings are for H = S·A·I, with the state's whole spin S, and include the sign of the isotope's magnetic moment. The isotropic part a is the contact term. The axial part b is half of the dipolar principal value of largest size, so an axial tensor has a + 2b along its axis and a − b across it. At g = 2, 28.0 MHz splits a line by 1 mT. Vzz is the electric field gradient's principal value of largest size, and η is |Vxx − Vyy|/|Vzz|. In the methods other than HSE06, b and Vzz are from the principal values whose axes lie nearest to HSE06's. An atom's spin is the net spin, in electrons, of all the space that is nearer to it than to any other atom, so a vacancy's is shared among its neighbours. The parts by angular momentum are those within its PAW sphere, which misses much of a diffuse orbital and can take in some of a neighbour's. Places are in Å from the defect's middle. They and the axes are in the Cartesian frame of the primitive cell below. A small v is a vacancy.", "notes": ["In PBEsol on the mesh a level is partly filled, or a filled one lies above an empty one, so there the state isn't a gapped ground state at this spin.", "In PBEsol the largest coupling of the atom with the most spin differs between the one k-point and the mesh by 25% of the larger, so the other methods' values may be rough too."], "structure_in_HSE06": {"in_words": "A 4-fold site of As is empty. A 4-fold site of Ga is empty. The two empty sites are 2.45 Å apart.", "atoms_as_element_x_y_z_spin": ["As 1.99 -1.91 -0.53 0.05", "As -0.53 -1.91 1.99 0.05", "As 2.08 0.62 2.07 0.47", "Ga -2.41 -1.03 -2.41 0.00", "Ga -2.43 2.40 1.04 0.00", "Ga 1.04 2.40 -2.43 0.00"]}, "spin_on_all_atoms_by_element": {"HSE06": {"As": 0.87, "Ga": 0.13}, "DD-PBE0": {"As": 0.85, "Ga": 0.15}, "r²SCAN": {"As": 0.86, "Ga": 0.14}, "PBEsol": {"As": 0.82, "Ga": 0.17}, "PBEsol on the mesh": {"As": 0.82, "Ga": 0.18}}, "isotopes": {"⁷⁵As": {"I": "3/2", "γ/2π_MHz/T": 7.315, "Q_barn": 0.314, "natural_abundance_percent": 100.0, "tests_on_radicals": {"with s-like spin": {"all_electron_a_in_HSE06_MHz": 1127, "VASP's_error_percent": {"HSE06": 2, "r²SCAN": -3, "PBEsol": 3}}, "with pure p spin": {"all_electron_a_in_HSE06_MHz": -25.0, "VASP's_error_percent": {"HSE06": 43, "r²SCAN": 218, "PBEsol": -30}}, "VASP's_error_in_b_in_HSE06_percent": 1}}, "⁶⁹Ga": {"I": "3/2", "γ/2π_MHz/T": 10.248, "Q_barn": 0.171, "natural_abundance_percent": 60.108, "tests_on_radicals": {"with s-like spin": {"all_electron_a_in_HSE06_MHz": 1783, "VASP's_error_percent": {"HSE06": 1, "r²SCAN": -4, "PBEsol": 1}}, "with pure p spin": {"all_electron_a_in_HSE06_MHz": -310, "VASP's_error_percent": {"HSE06": 6, "r²SCAN": 39, "PBEsol": 2}}, "VASP's_error_in_b_in_HSE06_percent": 3}}}, "about_the_shells": "No symmetry was imposed on the runs. The approximate point group has those of the crystal's operations that keep the nearby atoms within 0.07 Å (0.2 Å in a flexible network, if its bonds match), and the main spins and their couplings within 15%, in HSE06 or on a mesh if one was run. Spins and tensors are averaged over it, since the supercell and its k-point often have less symmetry than the defect. Where they split like nuclei by more than that, the group found is too low. A shell is the nuclei of one element that lie about as far from the defect's middle and whose principal values match within about 5% of the largest, by symmetry or by chance. Its values are their mean, and its place, neighbours and axis are those of one of them. Only the defect's own atoms, those with the most spin and the most strongly coupled are given, and none that lies nearly as close to the defect's image in the next cell. The values are for one frozen structure, whose spin can be gathered on fewer atoms than ESR finds. A real centre that hops or tunnels between like distortions shows their average, and one on another of the host's sites may differ.", "approximate_point_group": "Cs", "shells": [{"nucleus": "⁷⁵As", "count": 1, "role": "the one with the most spin in HSE06", "caution": "Some of these results are doubtful; see the notes after them.", "place_Å": "2.08 0.62 2.07", "neighbours": "3 Ga at 2.45 Å", "spin_on_each_atom": {"HSE06": 0.471, "DD-PBE0": 0.374, "r²SCAN": 0.4, "PBEsol": 0.297, "PBEsol on the mesh": 0.239}, "spin_in_its_sphere_in_HSE06": {"s": 0.02, "p": 0.235, "d": -0.001}, "isotropic_a_MHz": {"HSE06": 380, "DD-PBE0": 296, "r²SCAN": 335, "PBEsol": 267, "PBEsol on the mesh": 196}, "axial_b_MHz": {"HSE06": 157, "DD-PBE0": 125, "r²SCAN": 135, "PBEsol": 98.1}, "principal_values_in_HSE06_MHz": [694, 225, 222], "axis_of_b_in_HSE06": "0.56 0.61 0.56", "quadrupole_coupling_eQVzz/h_MHz": {"HSE06": 91.7, "DD-PBE0": 57.6, "r²SCAN": 61.5, "PBEsol": 34.8, "PBEsol on the mesh": 16.8}, "η_in_HSE06": 0.17, "notes_on_the_results": {"caution": ["Between the one k-point and the mesh, PBEsol differs by over a third in this shell's quadrupole coupling, so every method is rough there."]}}, {"nucleus": "⁷⁵As", "count": 2, "place_Å": "1.99 -1.91 -0.53", "from_the_nearest_atom_with_the_most_spin_Å": 3.63, "neighbours": "3 Ga at 2.41 to 2.44 Å", "spin_on_each_atom": {"HSE06": 0.054, "DD-PBE0": 0.055, "r²SCAN": 0.055, "PBEsol": 0.051, "PBEsol on the mesh": 0.066}, "spin_in_its_sphere_in_HSE06": {"s": 0.006, "p": 0.026, "d": 0.001}, "isotropic_a_MHz": {"HSE06": 131, "DD-PBE0": 109, "r²SCAN": 130, "PBEsol": 95.1, "PBEsol on the mesh": 120}, "axial_b_MHz": {"HSE06": 17.3, "DD-PBE0": 17.6, "r²SCAN": 17.7, "PBEsol": 16.2, "PBEsol on the mesh": 18.0}, "principal_values_in_HSE06_MHz": [166, 115, 113], "axis_of_b_in_HSE06": "-0.26 0.74 0.61", "quadrupole_coupling_eQVzz/h_MHz": {"HSE06": -51.2, "DD-PBE0": -49.5, "r²SCAN": -50.1, "PBEsol": -47.5, "PBEsol on the mesh": -34.7}, "η_in_HSE06": 0.36}, {"nucleus": "⁶⁹Ga", "count": 2, "place_Å": "-1.99 -3.48 0.82", "from_the_nearest_atom_with_the_most_spin_Å": 5.91, "neighbours": "4 As at 2.44 to 2.50 Å", "spin_on_each_atom": {"HSE06": 0.021, "DD-PBE0": 0.021, "r²SCAN": 0.022, "PBEsol": 0.021, "PBEsol on the mesh": 0.017}, "spin_in_its_sphere_in_HSE06": {"s": 0.003, "p": 0.015, "d": 0.002}, "isotropic_a_MHz": {"HSE06": 46.5, "DD-PBE0": 42.8, "r²SCAN": 45.9, "PBEsol": 43.2, "PBEsol on the mesh": 31.5}, "axial_b_MHz": {"HSE06": 6.93, "DD-PBE0": 7.02, "r²SCAN": 7.3, "PBEsol": 6.54, "PBEsol on the mesh": 4.75}, "principal_values_in_HSE06_MHz": [60.4, 39.9, 39.2], "axis_of_b_in_HSE06": "0.52 0.65 0.55"}, {"nucleus": "⁶⁹Ga", "count": 1, "place_Å": "3.52 -0.73 3.52", "from_the_nearest_atom_with_the_most_spin_Å": 2.45, "neighbours": "4 As at 2.45 to 2.47 Å", "spin_on_each_atom": {"HSE06": 0.009, "DD-PBE0": 0.01, "r²SCAN": 0.007, "PBEsol": 0.011, "PBEsol on the mesh": 0.009}, "spin_in_its_sphere_in_HSE06": {"s": -0.003, "d": 0.008}, "isotropic_a_MHz": {"HSE06": -53.3, "DD-PBE0": -36.6, "r²SCAN": -37.6, "PBEsol": -21.2, "PBEsol on the mesh": -17.3}, "axial_b_MHz": {"HSE06": 2.93, "DD-PBE0": 2.69, "r²SCAN": 2.45, "PBEsol": 2.46, "PBEsol on the mesh": 1.73}, "principal_values_in_HSE06_MHz": [-58.1, -54.3, -47.4], "axis_of_b_in_HSE06": "0.67 -0.32 0.67"}, {"nucleus": "⁷⁵As", "count": 2, "place_Å": "2.12 3.52 4.95", "from_the_nearest_atom_with_the_most_spin_Å": 4.08, "neighbours": "4 Ga at 2.45 to 2.47 Å", "spin_on_each_atom": {"HSE06": 0.046, "DD-PBE0": 0.044, "r²SCAN": 0.045, "PBEsol": 0.04, "PBEsol on the mesh": 0.032}, "spin_in_its_sphere_in_HSE06": {"s": 0.001, "p": 0.027}, "isotropic_a_MHz": {"HSE06": 14.7, "DD-PBE0": 9.77, "r²SCAN": 19.4, "PBEsol": 12.0, "PBEsol on the mesh": 9.82}, "axial_b_MHz": {"HSE06": 18.8, "DD-PBE0": 17.8, "r²SCAN": 18.4, "PBEsol": 16.1, "PBEsol on the mesh": 11.7}, "principal_values_in_HSE06_MHz": [52.3, -4.6, -3.61], "axis_of_b_in_HSE06": "0.37 0.68 0.63", "quadrupole_coupling_eQVzz/h_MHz": {"HSE06": 18.6, "DD-PBE0": 14.9, "r²SCAN": 15.4, "PBEsol": 11.0, "PBEsol on the mesh": 9.53}, "η_in_HSE06": 0.34}, {"nucleus": "⁷⁵As", "count": 1, "caution": "Some of these results are doubtful; see the notes after them.", "place_Å": "4.95 0.70 4.95", "from_the_nearest_atom_with_the_most_spin_Å": 4.06, "neighbours": "4 Ga at 2.45 to 2.47 Å", "spin_on_each_atom": {"HSE06": 0.041, "DD-PBE0": 0.041, "r²SCAN": 0.042, "PBEsol": 0.04, "PBEsol on the mesh": 0.03}, "spin_in_its_sphere_in_HSE06": {"s": 0.001, "p": 0.024}, "isotropic_a_MHz": {"HSE06": 15.2, "DD-PBE0": 10.8, "r²SCAN": 19.6, "PBEsol": 12.9, "PBEsol on the mesh": 10.3}, "axial_b_MHz": {"HSE06": 16.8, "DD-PBE0": 16.7, "r²SCAN": 17.0, "PBEsol": 15.8, "PBEsol on the mesh": 11.1}, "principal_values_in_HSE06_MHz": [48.8, -1.76, -1.26], "axis_of_b_in_HSE06": "0.63 0.45 0.63", "quadrupole_coupling_eQVzz/h_MHz": {"HSE06": 11.3, "DD-PBE0": 9.18, "r²SCAN": 9.36, "PBEsol": 7.16, "PBEsol on the mesh": 2.89}, "η_in_HSE06": 0.54, "notes_on_the_results": {"caution": ["Between the one k-point and the mesh, PBEsol differs by over a third in this shell's quadrupole coupling, so every method is rough there."]}}, {"nucleus": "⁶⁹Ga", "count": 2, "place_Å": "3.55 2.03 0.72", "from_the_nearest_atom_with_the_most_spin_Å": 2.45, "neighbours": "4 As at 2.44 to 2.48 Å", "spin_on_each_atom": {"HSE06": 0.023, "DD-PBE0": 0.022, "r²SCAN": 0.019, "PBEsol": 0.021, "PBEsol on the mesh": 0.018}, "spin_in_its_sphere_in_HSE06": {"s": -0.002, "p": 0.011, "d": 0.008}, "isotropic_a_MHz": {"HSE06": -37.8, "DD-PBE0": -21.0, "r²SCAN": -25.6, "PBEsol": -4.01, "PBEsol on the mesh": -3.04}, "axial_b_MHz": {"HSE06": 7.25, "DD-PBE0": 6.38, "r²SCAN": 6.34, "PBEsol": 5.5, "PBEsol on the mesh": 4.58}, "principal_values_in_HSE06_MHz": [-46.7, -43.3, -23.3], "axis_of_b_in_HSE06": "0.57 0.64 -0.52"}, {"nucleus": "⁶⁹Ga", "count": 2, "caution": "Some of these results are doubtful; see the notes after them.", "place_Å": "-2.04 -0.84 3.54", "from_the_nearest_atom_with_the_most_spin_Å": 4.6, "neighbours": "4 As at 2.41 to 2.51 Å", "spin_on_each_atom": {"HSE06": -0.001, "DD-PBE0": 0.0, "r²SCAN": 0.0, "PBEsol": 0.001, "PBEsol on the mesh": 0.007}, "spin_in_its_sphere_in_HSE06": {"s": -0.001, "p": -0.001, "d": 0.001}, "isotropic_a_MHz": {"HSE06": -17.0, "DD-PBE0": -13.9, "r²SCAN": -15.2, "PBEsol": -10.7, "PBEsol on the mesh": -1.13}, "axial_b_MHz": {"HSE06": -0.41, "DD-PBE0": -0.38, "r²SCAN": -0.49, "PBEsol": -0.36, "PBEsol on the mesh": 2.05}, "principal_values_in_HSE06_MHz": [-17.8, -16.7, -16.4], "axis_of_b_in_HSE06": "-0.24 0.85 0.47", "notes_on_the_results": {"caution": ["Between the one k-point and the mesh, PBEsol differs by over a third in this shell's largest hyperfine coupling, so every method is rough there."]}}], "agreement_between_methods": {"about": "Each is against HSE06. The overlap is 1 − Σ|s − s′|/Σ(|s| + |s′|) over all atoms, and is 1 where their spins are the same. The counts and the mean are over the shells above that have a principal value of 5 MHz or more in HSE06, and the mean is of the changes' sizes, in the principal value whose axis lies nearest to that of HSE06's largest.", "DD-PBE0": {"overlap_of_the_atoms'_spins": 0.9, "shells_with_the_same_sign_of_a": "8 of 8", "same_strongest_shell": true, "mean_change_in_the_largest_principal_value_percent": 19}, "r²SCAN": {"overlap_of_the_atoms'_spins": 0.92, "shells_with_the_same_sign_of_a": "8 of 8", "same_strongest_shell": true, "mean_change_in_the_largest_principal_value_percent": 12}, "PBEsol": {"overlap_of_the_atoms'_spins": 0.81, "shells_with_the_same_sign_of_a": "8 of 8", "same_strongest_shell": true, "mean_change_in_the_largest_principal_value_percent": 33}}, "host_crystal": {"space_group": "F-43m", "primitive_cell_Å": ["2.8340 -2.8341 0.0000", "-2.8340 0.0000 -2.8340", "2.8340 2.8341 0.0000"], "supercell_matrix": [[3, 6, 3], [3, 0, 3], [3, 0, -3]], "nearest_image_Å": 17}, "run_times": ["a rough start in PBEsol or PBEsol+U, an HSE06 relaxation, and the couplings in HSE06 and then in the three other methods, and in PBEsol on a mesh, in VASP (214 atoms): 8,495 s on 32 vCPUs (AMD EPYC)."]}